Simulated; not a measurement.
{"material": "amorphous Hf₈₈Y₁₂ oxide", "family": "amorphous high-κ oxides", "design": {"base": "Hf", "second": "Y", "second_percent": 12, "third": null, "third_percent": 0, "fourth": null, "fourth_percent": 0, "nitrogen": 0}, "nominal_atomic_percent": {"Hf": 29.93, "O": 65.99, "Y": 4.08}, "method": "One cell of this glass, which learned potentials quenched from the melt and DFT then relaxed. One cell's values scatter about the glass's. Springs kept the hot anions from pairing. So fast a quench leaves more disorder than a real glass has, and the composition may really crystallise or unmix. VASP then calculated the cells in r²SCAN+rVV10 at one k-point, without spin. A learned potential proposes how the ions follow a strain or a field, and directions in which it slides are pinned. That can leave one cell's modulus a fifth too high. The moduli are Voigt's averages, an upper bound. Neighbours are counted within 1.32 times the cation's usual distance to its three nearest anions, and their means are over the cations. The mean bond length averages each kind of bond's median. The formation energy is from the elements' crystals and molecules, with no correction. The electrons' responses are plain r²SCAN's. The spectrum is of independent electrons on a finer mesh, with the empty bands raised by HSE06's shift. Tauc's line is fitted where α is 30,000 to 200,000 per cm, and no gap is given where it ends well below the cells' lowest transitions. The index is at 633 nm, from ε∞ in a finite field, with that spectrum's dispersion.", "check_against_measurements": {"summary": "Against measurements on dense films and bulk glasses of oxides and oxynitrides, this method's mean error, and its root-mean-square error in a change, were: density 1% low and 5% (45 cases); Young's modulus 18% low and 21% (29 cases); index 1% high and 3% (34 cases); dielectric constant κ 3% low and 37% (76 cases); Tauc gap 13% low and 23% (31 cases, and 1 with no value). Over amorphous materials of all sorts, they were 1% high and 2% for 50 bond lengths, and 1% high and 13% for 53 coordination numbers. No formation energy or thermal conductivity was compared.", "properties": {"density": {"bar": "met", "least_change_taken_as_resolved": "12%"}, "Young's modulus": {"bar": "missed, with an error in a change of 21% (23% among films), against a bar of 11% and 64% for predicting no change", "least_change_taken_as_resolved": "26%"}, "refractive index": {"bar": "missed, with an error in a change of 4.1% among films, against a bar of 3.5% and 19% for predicting no change", "least_change_taken_as_resolved": "7%"}, "dielectric constant κ": {"bar": "missed, with an error in a change of 37% (45% among films), against a bar of 15% and 90% for predicting no change", "least_change_taken_as_resolved": "57%"}, "Tauc gap": {"bar": "missed, with an error in a change of 23%, against a bar of 9% and 39% for predicting no change", "least_change_taken_as_resolved": "26%"}, "mean bond length": {"bar": "missed, with an error in a change of 2.7% among films, against a bar of 2% and 22% for predicting no change", "least_change_taken_as_resolved": "4%"}, "mean coordination number": {"bar": "missed, with an error in a change of 13% (15% among films), against a bar of 10% and 69% for predicting no change", "least_change_taken_as_resolved": "17%"}}}, "atoms_in_the_cell": {"Hf": 30, "O": 66, "Y": 4}, "density_g_per_cm3": 9.42, "youngs_modulus_gpa": 150.196, "mean_coordination": 6.647, "mean_bond_length_angstrom": 2.146, "formation_energy_ev_per_atom": -3.758, "static_dielectric_constant": 23.592, "refractive_index": 2.129, "tauc_gap_ev": 5.369, "bulk_modulus_gpa": 134.748, "shear_modulus_gpa": 57.142, "electronic_dielectric_constant": 4.401, "hse06_gap_between_levels_at_gamma_ev": 5.282, "failures": [], "structure_from_the_learned_potential": {"cubic_cell_side_angstrom": 10.655, "positions_angstrom": {"Hf": [[2.434, 2.089, 7.298], [8.794, 6.998, 3.159], [10.187, 6.973, 10.111], [3.862, 4.135, 0.142], [9.814, 0.372, 9.67], [0.099, 9.07, 1.62], [0.218, 4.106, 2.095], [5.306, 1.753, 2.724], [6.752, 6.8, 9.225], [3.523, 9.658, 2.453], [2.035, 1.479, 1.094], [5.423, 1.132, 6.27], [7.453, 4.031, 4.474], [3.691, 10.519, 9.219], [5.294, 6.44, 3.045], [8.502, 6.874, 6.631], [3.263, 7.626, 0.001], [9.158, 1.497, 2.698], [7.151, 9.99, 8.192], [8.223, 3.219, 7.743], [5.367, 4.636, 6.977], [0.15, 3.518, 9.408], [10.537, 3.992, 5.416], [3.128, 4.316, 4.509], [7.358, 4.1, 0.988], [4.576, 8.133, 6.563], [5.848, 2.014, 9.572], [1.128, 8.907, 7.792], [9.459, 9.816, 5.688], [6.652, 9.523, 4.084]], "O": [[7.428, 5.327, 2.786], [3.468, 4.025, 6.494], [0.508, 1.973, 2.382], [7.591, 5.788, 0.036], [7.875, 0.466, 9.973], [4.35, 1.637, 8.055], [5.015, 5.181, 1.431], [8.9, 6.815, 8.6], [1.503, 10.352, 2.174], [2.123, 3.606, 1.126], [9.137, 7.819, 1.203], [5.849, 5.409, 4.972], [3.999, 7.757, 1.948], [0.903, 7.007, 8.652], [7.46, 3.294, 9.687], [10.388, 8.485, 3.518], [5.524, 0.593, 4.369], [3.122, 9.907, 0.394], [3.37, 6.156, 3.93], [5.616, 10.598, 9.777], [1.262, 5.478, 5.774], [1.916, 3.636, 8.595], [4.555, 3.391, 3.531], [9.163, 10.158, 7.715], [9.99, 4.372, 7.691], [6.776, 7.915, 7.27], [3.646, 1.873, 10.44], [5.442, 10.269, 2.137], [0.046, 9.189, 9.687], [0.663, 1.693, 10.274], [6.815, 7.868, 2.667], [10.608, 5.069, 0.046], [6.894, 1.465, 7.821], [3.02, 5.745, 10.02], [5.175, 8.185, 4.689], [5.007, 3.981, 9.023], [7.26, 10.347, 5.939], [3.395, 1.372, 5.684], [8.212, 8.219, 4.868], [1.259, 7.655, 0.784], [1.931, 0.313, 8.198], [4.992, 9.935, 7.343], [10.238, 7.923, 6.449], [9.646, 2.067, 8.531], [7.254, 5.175, 7.541], [9.158, 3.188, 1.172], [9.532, 3.496, 3.648], [2.543, 7.825, 6.523], [5.773, 2.696, 0.885], [6.136, 3.037, 5.958], [1.394, 3.811, 3.822], [9.896, 0.641, 4.378], [7.246, 2.552, 3.051], [4.601, 6.395, 7.569], [7.894, 10.488, 2.845], [3.351, 1.17, 2.686], [8.66, 3.051, 5.826], [5.217, 7.583, 10.175], [10.471, 5.911, 2.869], [0.923, 2.397, 6.034], [7.54, 8.605, 9.62], [8.835, 5.611, 5.077], [2.657, 9.303, 4.175], [9.672, 0.072, 1.094], [3.018, 8.63, 8.828], [0.793, 10.009, 6.054]], "Y": [[2.348, 5.738, 7.739], [7.143, 9.519, 0.869], [1.55, 0.694, 4.402], [1.447, 7.449, 4.613]]}}, "structure_relaxed_by_dft": {"cubic_cell_side_angstrom": 10.605, "positions_angstrom": {"Hf": [[2.418, 2.1, 7.293], [8.762, 6.966, 3.158], [10.086, 6.943, 10.067], [3.862, 4.082, 0.125], [9.736, 0.378, 9.625], [0.089, 9.038, 1.597], [0.235, 4.094, 2.078], [5.276, 1.744, 2.687], [6.726, 6.778, 9.166], [3.485, 9.602, 2.474], [2.024, 1.445, 1.084], [5.386, 1.139, 6.238], [7.417, 3.99, 4.43], [3.654, 10.466, 9.173], [5.276, 6.391, 3.039], [8.446, 6.839, 6.578], [3.251, 7.586, 0.02], [9.109, 1.487, 2.65], [7.114, 9.925, 8.122], [8.168, 3.205, 7.685], [5.339, 4.625, 6.961], [0.116, 3.499, 9.384], [10.477, 3.97, 5.376], [3.105, 4.263, 4.513], [7.323, 4.099, 0.966], [4.521, 8.101, 6.506], [5.864, 1.946, 9.546], [1.094, 8.862, 7.757], [9.425, 9.77, 5.628], [6.615, 9.485, 4.046]], "O": [[7.411, 5.305, 2.763], [3.449, 4.001, 6.501], [0.504, 1.964, 2.352], [7.625, 5.791, 0.021], [7.791, 0.524, 9.962], [4.327, 1.615, 8.032], [5.04, 5.154, 1.394], [8.857, 6.789, 8.525], [1.489, 10.294, 2.206], [2.131, 3.58, 1.127], [9.096, 7.761, 1.222], [5.849, 5.416, 4.96], [3.965, 7.708, 1.963], [0.874, 6.974, 8.626], [7.431, 3.295, 9.631], [10.311, 8.477, 3.518], [5.525, 0.618, 4.34], [3.089, 9.892, 0.417], [3.356, 6.098, 3.921], [5.591, 10.479, 9.699], [1.284, 5.419, 5.74], [1.909, 3.621, 8.607], [4.594, 3.402, 3.535], [9.133, 10.087, 7.685], [9.939, 4.35, 7.65], [6.727, 7.898, 7.234], [3.645, 1.845, 10.392], [5.392, 10.219, 2.13], [0.027, 9.135, 9.689], [0.661, 1.677, 10.207], [6.78, 7.824, 2.643], [10.579, 5.065, 0.065], [6.867, 1.442, 7.768], [3.052, 5.723, 9.969], [5.134, 8.155, 4.636], [5.01, 3.948, 8.965], [7.237, 10.295, 5.899], [3.381, 1.426, 5.643], [8.149, 8.165, 4.841], [1.278, 7.624, 0.801], [1.903, 0.306, 8.165], [4.944, 9.897, 7.267], [10.204, 7.87, 6.385], [9.58, 2.051, 8.48], [7.224, 5.176, 7.517], [9.14, 3.187, 1.12], [9.477, 3.486, 3.604], [2.505, 7.78, 6.503], [5.727, 2.704, 0.867], [6.131, 3.038, 5.955], [1.391, 3.731, 3.809], [9.838, 0.654, 4.338], [7.218, 2.54, 2.979], [4.589, 6.387, 7.557], [7.844, 10.431, 2.786], [3.325, 1.182, 2.693], [8.619, 3.01, 5.772], [5.251, 7.62, 10.187], [10.485, 5.894, 2.932], [0.9, 2.382, 6.041], [7.577, 8.569, 9.555], [8.802, 5.562, 5.051], [2.632, 9.256, 4.201], [9.646, 0.096, 1.08], [3.0, 8.574, 8.802], [0.78, 9.988, 6.036]], "Y": [[2.324, 5.718, 7.727], [7.02, 9.399, 0.836], [1.534, 0.731, 4.385], [1.416, 7.38, 4.572]]}}, "run_times": ["melt and quench on the learned potential PET-MAD-S 1.6, 6 runs (100 atoms): 3,780 to 5,684 s each on 4 vCPUs (Intel Xeon).", "r²SCAN+rVV10 relaxation in VASP, 6 runs (100 atoms): 290 to 1,684 s each on 16 vCPUs (AMD EPYC, Intel Xeon).", "r²SCAN response to a field in VASP, 4 runs (100 atoms): 1,002 to 2,289 s each on 16 vCPUs (AMD EPYC, Intel Xeon).", "r²SCAN+rVV10 force constants in VASP, 4 runs (100 atoms): 783 to 890 s each on 16 vCPUs (AMD EPYC, Intel Xeon).", "r²SCAN+rVV10 elastic constants in VASP, 6 runs (100 atoms): 756 to 1,644 s each on 16 vCPUs (AMD EPYC, Intel Xeon).", "HSE06 levels in VASP, 4 runs (100 atoms): 243 to 394 s each on 16 vCPUs (AMD EPYC, Intel Xeon).", "r²SCAN optical spectrum in VASP, 4 runs (100 atoms): 603 to 820 s each on 16 vCPUs (AMD EPYC, Intel Xeon)."]}